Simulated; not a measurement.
{"formula": "TaCoRuIr", "space_group": "Pmmm", "property": "Mössbauer parameters", "of": {"nucleus": "99Ru"}, "method": {"name": "r²SCAN", "program": "dft", "known_error": "In our tests its isomer shifts missed 11 measured ones by 0.06 mm/s on average, of a range of 1.9."}, "notes": ["The parameters are for atoms at rest. Velocities are for the γ ray of 89.4 keV. The coupling is eQVzz, for the excited level's tabulated quadrupole moment Q of +231 mb (Stone, IAEA, INDC(NDS)-0833, 2021).", "The hyperfine field rests on the calculated magnetic order, leaves out its orbital and dipolar parts, which can be as large, and isn't given as a value. In our tests on two oxides, with parallel spins, it was 0.9 and 2.9 times the measured one.", "The isomer shift is against Ru metal, from the density at the nucleus by a straight line that is fitted to the measured shifts of 11 sites. Four of those are complex ions, which we calculated in salts of our own choice. We haven't compared this nucleus's calculated couplings with measured ones.", "Spin–orbit coupling is left out, which can move the gradients at and beside Ta and Ir. In our tests it moved some heavy elements' by next to nothing, and Bi's in Bi₂Se₃ by over half.", "The gradients are those of the magnetic state, whose order, uneven filling of the orbitals or slight distortion can give a site a gradient or an asymmetry that the structure's symmetry forbids.", "The remaining notes are on the crystal's structure and ground state.", "r²SCAN puts the magnetic metals Cr, Fe and Co too low in energy beside many of their compounds, so one that has been made can seem unstable, most of all where that element is among its competing phases.", "r²SCAN can give a metal moments that are too large, or that the real one lacks, and can choose the wrong order."], "structure": {"cell": {"a": 3.727, "b": 3.863, "c": 3.869}, "sites": [["Ta", "1a", 0, 0, 0], ["Co", "1g", 0, 0.5, 0.5], ["Ru", "1f", 0.5, 0.5, 0], ["Ir", "1d", 0.5, 0, 0.5]], "relaxed_in": "r²SCAN", "starting_structure": "a calculated one from the Alexandria database"}, "values": {"sites": {"Ru": {"isomer_shift_mm_per_s": -0.04, "quadrupole_coupling_mm_per_s": 0.28, "Vzz_1e21_V_per_m2": 3.56, "asymmetry": 0.24, "Vzz_axis": "along a", "contact_hyperfine_field_T": null}}}, "ground_state": {"method": "r²SCAN", "program": "dft", "energy_above_hull_meV_per_atom": 58, "magnetic_order": "antiferromagnetic"}, "notes_on_the_results": {"notes": ["At Ru the calculation gives a contact hyperfine field of size 8.1 T.", "By Löwdin's projections, Ru's d orbitals hold 7.36 electrons, and dxy + dx²−y² − (dxz + dyz)/2 − dz² is −0.08, with z along the axis of Vzz. These counts move charge from anions to cations, so they compare only between sites with like neighbours, and to about 0.03 electron. A positive imbalance makes Vzz more positive, but uneven p orbitals, which aren't counted, often outweigh it."]}, "run_times": {"this_property": ["r²SCAN single point with electric field gradients, 2 runs (8 atoms, spin-polarised): 34 s (1,716 k-points) and 78 s (3,564 k-points) on 16 vCPUs (AMD EPYC).", "r²SCAN single point (8 atoms, 800 k-points, spin-polarised): 29 s on 16 vCPUs (AMD EPYC).", "Together these used 38 vCPU-minutes."]}}